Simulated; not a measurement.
{"formula": "MgSe", "space_group": "P6_3/m", "property": "effective masses", "method": {"name": "r²SCAN+rVV10 without spin–orbit coupling or phonons, as the bare bands' conductivity masses, averaged over each edge's carriers at 300 K", "program": "The DFT code and BoltzTraP2 26.3.1", "known_error": "We have no test on bands as narrow as its holes', whose masses depend strongly on the functional, and whose real carriers often hop as small polarons, while in our tests the electrons' masses of 12 semiconductors were 8% off HSE06's."}, "notes": ["A carrier's mass is the harmonic mean over directions.", "The distance to the next band is the least at one k-point, among the states within 0.1 eV of the edge.", "The remaining notes are on the crystal's structure and ground state.", "The gap in r²SCAN+rVV10 is typically 20 to 30% too narrow, by our tests."], "structure": {"cell": {"a": 10.06, "c": 4.294}, "sites": [["Mg", "6h", 0.0701, 0.417, 0.25], ["Se", "6h", 0.0892, 0.6856, 0.25]], "relaxed_in": "r²SCAN+rVV10", "starting_structure": "a calculated one from the Alexandria database"}, "values": {"electron_mass_mₑ": 0.28, "electron_masses_by_direction_mₑ": {"in the ab plane": 0.3, "along c": 0.26}, "electron_density_of_states_mass_mₑ": 0.28, "effective_density_of_conduction_states_at_300_K_per_cm3": 3.7e+18, "conduction_bottom_at": "Γ", "distance_to_the_next_conduction_band_eV": 0.91, "hole_mass_mₑ": 3.7, "hole_masses_by_direction_mₑ": {"in the ab plane": 5.0, "along c": 2.5}, "hole_density_of_states_mass_mₑ": 9.2, "effective_density_of_valence_states_at_300_K_per_cm3": 7e+20, "valence_top_at": "Γ", "distance_to_the_next_valence_band_eV": 0.0}, "ground_state": {"method": "r²SCAN+rVV10", "program": "dft", "energy_above_hull_meV_per_atom": 120, "magnetic_order": "none"}, "notes_on_the_results": {"notes": ["The remaining notes are on the crystal's structure and ground state.", "The crystal lies 120 meV per atom above another structure of this formula, a measured one (COD 9008673) in space group Fm-3m."]}, "run_times": {"this_property": ["r²SCAN+rVV10 single point with band energies, 3 runs (12 atoms, 54 k-points): from 9 s (bands at 1 k-point) to 14 s (bands at 24 k-points) on 4 vCPUs (AMD EPYC), summing to 35 s.", "r²SCAN+rVV10 single point with band energies, 4 runs (12 atoms, 54 k-points): from 12 s (bands at 109 k-points) to 16 s (bands at 320 k-points) on 16 vCPUs (AMD EPYC), summing to 55 s.", "BoltzTraP2, band interpolation and Boltzmann transport (12 atoms, 7 bands, 238 irreducible k-points): 12 s on 4 vCPUs (Intel Xeon).", "Together these used 18 vCPU-minutes."]}}